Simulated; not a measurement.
{"formula": "Sr2TiPt4Sn3", "space_group": "P-4m2", "property": "altermagnetism and spin splitting", "method": {"name": "r²SCAN", "program": "dft", "known_error": "Its classing of a given order agreed with a second analysis for all 137 antiferromagnets in our tests, so it is as sure as the calculated order and structure."}, "notes": ["The values leave out spin–orbit coupling.", "The remaining notes are on the crystal's structure and ground state.", "r²SCAN can give a metal moments that are too large, or that the real one lacks, and can choose the wrong order."], "caution": "The crystal's structure or ground state is in some doubt; see the notes after the results.", "structure": {"cell": {"a": 4.581, "c": 10.755}, "sites": [["Sr", "2g", 0, 0.5, 0.2556], ["Ti", "1a", 0, 0, 0], ["Pt", "1c", 0.5, 0.5, 0.5], ["Pt", "1d", 0, 0, 0.5], ["Pt", "2g", 0, 0.5, 0.8734], ["Sn", "1b", 0.5, 0.5, 0], ["Sn", "2g", 0, 0.5, 0.6282]], "relaxed_in": "r²SCAN", "starting_structure": "a calculated one from the Alexandria database"}, "values": {"is_altermagnet": false, "largest_spin_moment_within_a_sphere_μB": 0.85}, "ground_state": {"method": "r²SCAN", "program": "dft", "energy_above_hull_meV_per_atom": 81, "magnetic_order": "antiferromagnetic", "kind_of_order_is_decided_in_this_method": false}, "notes_on_the_results": {"notes": ["In the calculated order, spins are parallel out to 10.24 Å, and opposed in all of the Ti–Ti pairs at 10.76 Å and in all at 11.69 Å. The real crystal's pattern can be another.", "It isn't an altermagnet, since a translation takes one spin's atoms to the other's, which makes the two spins' bands the same at every k-point. None of the orders that were searched is one.", "The remaining notes are on the crystal's structure and ground state.", "The magnetic order is undecided, since the lowest states are too close to rank with confidence."]}}